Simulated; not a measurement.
{"formula": "BaZrAs2", "space_group": "R-3m", "property": "Bader charges", "method": {"name": "r²SCAN+rVV10, with Bader's analysis of the density", "program": "our DFT code", "known_error": "In our tests on over 100 crystals, our DFT code's and VASP's mean charges of an element differed by 0.01 e in the median, and by about 0.3 e at most, in perchlorates, where our DFT code's match a calculation with all the electrons."}, "notes": ["A Bader charge is not an oxidation state: in a salt it's usually smaller, and in an alloy it also counts how the atoms share the space.", "Our own script averages the atoms' charges, and gives any maximum of the density on a bond between two like atoms of a non-metal or metalloid to those atoms.", "Electrons between the atoms, as in an electride, count as an atom's unless the density has a maximum there."], "structure": {"cell": {"a": 4.084, "c": 22.149}, "sites": [["Ba", "3a", 0, 0, 0], ["Zr", "3b", 0, 0, 0.5], ["As", "6c", 0, 0, 0.2334]], "relaxed_in": "r²SCAN+rVV10", "starting_structure": "a calculated one from the Alexandria database"}, "values": {"mean_charges_e": {"Ba": 1.25, "Zr": 1.82, "As": -1.54}, "mean_basin_volumes_Å3": {"Ba": 26.8, "Zr": 15.1, "As": 32.4}}, "ground_state": {"method": "r²SCAN+rVV10", "program": "our DFT code", "energy_above_hull_meV_per_atom": 0, "magnetic_order": "none"}, "run_times": {"this_property": ["Our DFT code, r²SCAN+rVV10 single point with Bader charges (4 atoms, 2,048 k-points): 23 s on 4 vCPUs (AMD EPYC)."]}}